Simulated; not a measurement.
{"formula": "Sr2PtCuP2", "space_group": "P-6m2", "property": "relaxed structure and formation energy", "method": {"name": "r²SCAN", "program": "our DFT code", "known_error": "On compounds other than oxides and halides in our tests, it missed measured formation enthalpies by 0.06 eV per atom and volumes by 1.6% on average. Its competing phases and elements may have used one too. Put on one zero, their energies agreed within 0.13 meV per atom in nine of ten, but about one magnetic run in fifty ended in another state."}, "notes": ["A learned potential took the relaxation's first steps, and DFT finished it. No distortion of lower symmetry was looked for, except any that an order of spins or orbitals brings, so the crystal may be unstable against one.", "The values with spin–orbit coupling rest on a further run, with no atom moved. All the others leave it out. In our tests on six compounds, our DFT code and VASP differed by 0.01 eV per atom on average in the coupling's effect on the formation energy.", "The hull is built from a list of measured and predicted phases of these elements, in the same method. Most of those were relaxed by a learned potential and then loosely by DFT, which in a few left the potential's cell as it was.", "In our tests the cohesive energies of 22 transition metals missed by 0.4 eV per atom on average, and a compound carries its elements' errors in proportion.", "The states at the Fermi level are averaged over about 0.1 eV.", "A label such as P1 counts that element's sites, in the structure's order.", "The formation energy is relative to fcc Sr (ferromagnetic in r²SCAN, unlike the real metal; the moments lower that metal by about 8 meV per Sr atom), fcc Pt, fcc Cu and black P (measured enthalpies usually start from red P or else from white P, which lies higher).", "Our list of phases has no other structure of this formula, so none was compared."], "values": {"formation_energy_eV_per_atom": -1.102, "energy_above_hull_meV_per_atom": 8, "cohesive_energy_eV_per_atom": 4.42, "band_gap_eV": 0.0, "states_at_fermi_level_per_eV_per_atom": 0.25, "unenhanced_sommerfeld_coefficient_mJ_per_K2_per_mol_of_atoms": 0.6, "density_g_per_cm3": 6.41, "volume_Å3_per_atom": 21.39, "magnetic_order": "none", "formation_energy_with_spin_orbit_eV_per_atom": -1.091, "band_gap_with_spin_orbit_eV": 0.0, "states_at_fermi_level_with_spin_orbit_per_eV_per_atom": 0.28, "dimensions_of_bonding": 3, "is_polar": false, "nearest_neighbours_Å": {"Cu–P": 2.36, "Pt–P": 2.36, "Sr–P": 3.22}, "neighbours": {"Sr": "6 P (3 at 3.22 and 3 at 3.25 Å), 3 Cu at 3.22 Å and 3 Pt at 3.25 Å [SrP₆ octahedron, angles 78 to 102°]", "Pt": "3 P at 2.36 Å [PtP₃ trigonal plane]", "Cu": "3 P at 2.36 Å [CuP₃ trigonal plane]", "P1": "3 Cu at 2.36 Å and 6 Sr at 3.22 Å [PCu₃Sr₆ tricapped trigonal prism]", "P2": "3 Pt at 2.36 Å and 6 Sr at 3.25 Å [PPt₃Sr₆ tricapped trigonal prism]"}, "lowest_mixture_of_other_formulas": [{"formula": "SrCuP", "space_group": "P6_3/mmc", "share_of_atoms": 0.5, "formation_energy_eV_per_atom": -0.958, "structure_is_from": "the Materials Project"}, {"formula": "SrPtP", "space_group": "P2_13", "share_of_atoms": 0.5, "formation_energy_eV_per_atom": -1.261, "structure_is_by_analogy": true}], "energy_above_that_mixture_meV_per_atom": 8}, "structure": {"cell": {"a": 4.093, "c": 8.845}, "sites": [["Sr", "2g", 0, 0, 0.2523], ["Pt", "1c", "1/3", "2/3", 0], ["Cu", "1f", "2/3", "1/3", 0.5], ["P", "1d", "1/3", "2/3", 0.5], ["P", "1e", "2/3", "1/3", 0]], "relaxed_in": "r²SCAN", "before_relaxation": {"source": "a calculated one from the Open Quantum Materials Database", "space_group": "P-6m2", "cell": {"a": 4.115, "c": 8.898}, "sites": [["Sr", "2g", 0, 0, 0.2524], ["Pt", "1c", "1/3", "2/3", 0], ["Cu", "1f", "2/3", "1/3", 0.5], ["P", "1d", "1/3", "2/3", 0.5], ["P", "1e", "2/3", "1/3", 0]]}}, "notes_on_the_results": {"notes": ["Through its 6 P, Sr shares faces with 2 Sr, edges with 6 Sr, 3 Pt and 3 Cu, and corners with 12 Sr (Sr–P–Sr 137°), 3 Pt and 3 Cu. Through its 3 P, Pt shares edges with 6 Sr, and corners with 6 Sr and 6 Pt (Pt–P–Pt 120°). Through its 3 P, Cu shares edges with 6 Sr, and corners with 6 Sr and 6 Cu (Cu–P–Cu 120°).", "No lower state came from starting with parallel spins."]}, "run_times": {"relaxation_and_ground_state": ["The learned potential PET-MAD, first guess at the structure, which DFT may not use (6 atoms): 26 s on 4 vCPUs (AMD EPYC).", "Our DFT code, r²SCAN single point, 5 runs (6 atoms): from 8 s (324 k-points, light settings) to 21 s (108 k-points, spin-polarised) on 4 vCPUs (AMD EPYC), summing to 71 s.", "Our DFT code, r²SCAN relaxation (6 atoms, 405 k-points, 4 steps): 14 s on 4 vCPUs (AMD EPYC).", "Our DFT code, r²SCAN relaxation (6 atoms, 864 k-points, 5 steps): 12 s on 16 vCPUs (AMD EPYC).", "Our DFT code, r²SCAN single point with band energies (6 atoms, 500 k-points, bands at 158 k-points): 27 s on 4 vCPUs (AMD EPYC).", "Our DFT code, r²SCAN single point with density of states (6 atoms, 196 k-points, 1,568-point k-mesh for the density of states): 14 s on 4 vCPUs (AMD EPYC).", "Our DFT code, r²SCAN+SOC single point with density of states (6 atoms, 196 k-points, 1,568-point k-mesh for the density of states): 20 s on 16 vCPUs (AMD EPYC).", "Together these used 19 vCPU-minutes."]}}